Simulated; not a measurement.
{"formula": "Sr3LaIr8", "space_group": "R3m", "property": "Bader charges", "method": {"name": "r²SCAN, with Bader's analysis of the density", "program": "our DFT code", "known_error": "In our tests on over 100 crystals, our DFT code's and VASP's mean charges of an element differed by 0.01 e in the median, and by about 0.3 e at most, in perchlorates, where our DFT code's match a calculation with all the electrons."}, "notes": ["A Bader charge is not an oxidation state: in a salt it's usually smaller, and in an alloy it also counts how the atoms share the space.", "Our own script averages the atoms' charges, and gives any maximum of the density on a bond between two like atoms of a non-metal or metalloid to those atoms.", "Electrons between the atoms, as in an electride, count as an atom's unless the density has a maximum there.", "The values leave out spin–orbit coupling."], "caution": "The crystal's structure or ground state is in some doubt; see the notes after the results.", "values": {"mean_charges_e": {"Sr": 1.32, "La": 1.55, "Ir": -0.69}, "mean_basin_volumes_Å3": {"Sr": 15.6, "La": 19.0, "Ir": 20.3}}, "structure": {"cell": {"a": 5.447, "c": 26.67}, "sites": [["Sr", "3a", 0, 0, 0], ["Sr", "3a", 0, 0, 0.1238], ["Sr", "3a", 0, 0, 0.4972], ["La", "3a", 0, 0, 0.6234], ["Ir", "3a", 0, 0, 0.3113], ["Ir", "3a", 0, 0, 0.8112], ["Ir", "9b", 0.1663, 0.8337, 0.895], ["Ir", "9b", 0.1673, 0.8327, 0.3939]], "relaxed_in": "r²SCAN", "starting_structure": "a calculated one from the Alexandria database"}, "ground_state": {"method": "r²SCAN", "program": "our DFT code", "energy_above_hull_meV_per_atom": 31, "magnetic_order": "ferromagnetic"}, "notes_on_the_results": {"notes": ["The remaining notes are on the crystal's structure and ground state.", "DFT often gives a metal weak moments that the real one lacks, so this one's may not be real.", "Spin–orbit coupling takes the ground state's density of states at the Fermi level from 0.72 to 0.97 per eV per atom. So large a change may come from a sharp peak, and is then unreliable.", "Spin–orbit coupling takes the ground state's largest spin moment from 0.21 to 0.07 μB."]}, "run_times": {"this_property": ["Our DFT code, r²SCAN single point with Bader charges (12 atoms, 500 k-points, spin-polarised): 63 s on 16 vCPUs (AMD EPYC)."]}}